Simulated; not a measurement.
{"formula": "Li4TiTcO6", "space_group": "C2", "property": "relaxed structure and formation energy", "method": {"name": "r²SCAN", "program": "dft", "known_error": "On oxides and halides in our tests, it missed measured formation enthalpies by 0.07 eV per atom and volumes by 1% on average. Its competing phases and elements may have used any of our builds. Put on one zero, their energies agreed within 0.13 meV per atom in nine of ten, but about one magnetic run in fifty ended in another state."}, "notes": ["The hull is built from a list of measured and predicted phases of these elements, in the same method. Most of those were relaxed by a learned potential and then loosely by DFT, which in a few left the potential's cell as it was.", "In our tests the cohesive energies of 22 transition metals missed by 0.4 eV per atom on average, and a compound carries its elements' errors in proportion.", "The density takes Tc's mass number as 98.", "A label such as Li1 counts that element's sites, in the structure's order.", "The formation energy is relative to bcc Li, ω-Ti (lower in r²SCAN than its usual form), hcp Tc and O₂ molecules.", "Our list of phases has no other structure of this formula, so none was compared.", "Technetium has no stable isotope, so this crystal is radioactive.", "Its gap is called direct or indirect in the zone of the magnetic cell, which is twice as large as the crystal's primitive cell and folds its bands.", "r²SCAN can choose the wrong magnetic order, or give one to a crystal that really has none."], "caution": "Some of these results are doubtful; see the notes after them.", "values": {"formation_energy_eV_per_atom": -2.426, "energy_above_hull_meV_per_atom": 18, "cohesive_energy_eV_per_atom": 5.28, "band_gap_eV": 1.79, "gap_is_direct": true, "least_direct_gap_eV": 1.79, "density_g_per_cm3": 4.15, "volume_Å3_per_atom": 8.98, "magnetic_order": "antiferromagnetic", "kind_of_order_is_decided_in_this_method": true, "net_moment_μB_per_formula_unit": 0.0, "dimensions_of_bonding": 3, "is_polar": true, "nearest_neighbours_Å": {"Ti–O": 1.96, "Tc–O": 2.01, "Li–O": 2.06}, "neighbours": {"Li1, Li2 and Li3": "6 O at 2.06 to 2.20 Å [LiO₆ octahedron, angles 83 to 98°]", "Li4": "6 O (2 at 2.09, 2 at 2.10 and 2 at 2.11 Å) [LiO₆ octahedron, angles 84 to 95°]", "Ti": "6 O (2 at 1.96, 2 at 1.97 and 2 at 1.99 Å) [TiO₆ octahedron]", "Tc": "6 O (2 at 2.01 and 4 at 2.02 Å) [TcO₆ octahedron, angles 84 to 93°]", "O1, O2 and O3": "1 Ti at 1.96 to 1.99 Å, 1 Tc at 2.01 to 2.02 Å and 4 Li at 2.06 to 2.20 Å"}, "shortest_distances_of_other_pairs_Å": {"Li–Li": 2.8, "Li–Ti": 2.93, "Li–Tc": 2.93, "Ti–Tc": 2.93}, "lowest_mixture_of_other_formulas": [{"formula": "Li2TcO3", "space_group": "C2/m", "share_of_atoms": 0.5, "formation_energy_eV_per_atom": -2.017, "structure_is_from": "our own calculations"}, {"formula": "Li2TiO3", "space_group": "C2/c", "share_of_atoms": 0.5, "formation_energy_eV_per_atom": -2.871, "structure_is_from": "the Materials Project"}], "energy_above_that_mixture_meV_per_atom": 18}, "structure": {"cell": {"a": 5.096, "b": 8.808, "c": 5.1, "beta": 109.64}, "sites": [["Li", "2a", 0, 0, 0], ["Li", "2a", 0, 0.3178, 0], ["Li", "2a", 0, 0.6565, 0], ["Li", "2b", 0, 0.1583, 0.5], ["Ti", "2b", 0, 0.4906, 0.5], ["Tc", "2b", 0, 0.8254, 0.5], ["O", "4c", 0.2276, 0.6551, 0.7343], ["O", "4c", 0.242, 0.4854, 0.27], ["O", "4c", 0.2473, 0.3357, 0.7312]], "relaxed_in": "r²SCAN", "before_relaxation": {"source": "a calculated one from the Open Quantum Materials Database", "space_group": "C2", "cell": {"a": 5.077, "b": 8.779, "c": 5.098, "beta": 109.6}, "sites": [["Li", "2a", 0, 0, 0], ["Li", "2a", 0, 0.3193, 0], ["Li", "2a", 0, 0.659, 0], ["Li", "2b", 0, 0.1595, 0.5], ["Ti", "2b", 0, 0.492, 0.5], ["Tc", "2b", 0, 0.8265, 0.5], ["O", "4c", 0.2328, 0.6564, 0.7377], ["O", "4c", 0.2429, 0.488, 0.2659], ["O", "4c", 0.2477, 0.3345, 0.7356]]}}, "notes_on_the_results": {"notes": ["DFT reaches this structure both by itself and after a learned potential has taken the relaxation's first steps. No distortion of lower symmetry was looked for, except any that an order of spins or orbitals brings, so the crystal may be unstable against one.", "Through their 6 O, Li1 to Li3 each share edges with 8 Li, 2 Ti and 2 Tc, and corners with 2 Li (Li–O–Li 173 to 174°), 2 Ti and 2 Tc. Through its 6 O, Li4 shares edges with 6 Li, 3 Ti and 3 Tc, and corners with 6 Li (Li–O–Li 173 to 174°). Through its 6 O, Ti shares edges with 9 Li and 3 Tc, and corners with 6 Li. Through its 6 O, Tc shares edges with 9 Li and 3 Ti, and corners with 6 Li.", "Without a U, the gap in r²SCAN of a compound with moments on an open d shell can be several times too narrow."]}, "run_times": {"relaxation_and_ground_state": ["The learned potential PET-MAD, first guess at the structure, which DFT may not use (12 atoms): 14 s on 4 vCPUs (Intel Xeon).", "r²SCAN single point, 11 runs: from 11 s (12 atoms, 84 k-points, light settings) to 38 s (24 atoms, 48 k-points, spin-polarised, light settings) on 4 vCPUs (Intel Xeon), summing to 4.2 min.", "r²SCAN single point, 5 runs (spin-polarised): from 11 s (12 atoms, 360 k-points) to 24 s (24 atoms, 225 k-points) on 16 vCPUs (Intel Xeon), summing to 86 s.", "r²SCAN relaxation, 3 runs (12 atoms, spin-polarised): from 10 s (63 k-points, 5 steps) to 79 s (448 k-points, 10 steps) on 16 vCPUs (Intel Xeon), summing to 2.2 min.", "r²SCAN single point with band energies, 2 runs (24 atoms, 225 k-points, spin-polarised): 27 s (bands at 32 k-points) and 34 s (bands at 80 k-points) on 16 vCPUs (Intel Xeon).", "Together these used 93 vCPU-minutes."]}}